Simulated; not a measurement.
{"material": "amorphous B₆₆K₁₈Si₁₆ oxide", "nominal_atomic_percent": {"B": 27.5, "K": 7.5, "O": 58.33, "Si": 6.67}, "how_its_cells_were_made": "The learned potential PET-MAD-S 1.6 cooled 6 melts of about 100 atoms (starting temperature 3000 to 3400 K) at 83 to 93 K/ps, with its pressure corrected to DFT's, to 45% of their starting temperature, and then to 300 K in a few ps. VASP, in r²SCAN+rVV10 without spin, then relaxed each glass's atoms and volume at 0 K. Springs kept the hot anions from pairing. So fast a quench leaves more disorder than a real glass has, and the composition may really crystallise or unmix.", "cell": "Number 6 of 6. One cell's values scatter about the glass's.", "atoms_in_the_cell": {"B": 27, "K": 7, "O": 58, "Si": 7}, "structure": {"method": "A learned potential's quench, last relaxed in r²SCAN+rVV10 by our DFT code.", "cubic_cell_side_angstrom": 10.977, "positions_angstrom": {"B": [[4.38, 7.96, 1.78], [0.23, 9.76, 0.83], [1.81, 7.53, 8.69], [9.41, 8.3, 1.6], [3.74, 6.04, 3.12], [1.72, 6.14, 4.43], [0.41, 10.54, 5.97], [5.42, 1.64, 7.5], [3.28, 2.37, 8.3], [5.73, 8.08, 8.86], [5.61, 9.65, 3.16], [3.02, 4.51, 10.81], [1.06, 5.21, 9.24], [8.48, 7.51, 3.72], [2.15, 10.64, 4.31], [2.41, 10.89, 0.42], [6.64, 5.79, 8.73], [9.85, 6.01, 2.43], [9.97, 0.68, 7.97], [7.68, 2.37, 5.15], [5.47, 4.56, 10.61], [6.73, 3.74, 7.14], [3.76, 2.69, 6.1], [9.63, 8.89, 10.29], [8.07, 7.83, 8.96], [0.36, 4.49, 3.15], [1.02, 8.59, 4.74]], "K": [[6.04, 0.11, 10.22], [9.16, 4.77, 10.62], [3.93, 6.22, 6.77], [10.12, 6.95, 6.74], [8.85, 0.1, 3.52], [7.04, 4.81, 3.72], [3.76, 10.08, 6.88]], "O": [[5.55, 6.76, 8.79], [3.34, 0.76, 0.97], [4.29, 1.5, 8.5], [2.45, 7.61, 9.95], [6.13, 0.37, 7.52], [9.23, 6.34, 3.63], [5.18, 8.4, 2.81], [0.04, 9.33, 5.44], [7.77, 2.4, 3.85], [2.05, 2.26, 8.9], [3.11, 6.53, 4.2], [5.3, 10.76, 2.39], [0.95, 6.4, 8.63], [4.79, 1.83, 6.15], [4.37, 4.8, 3.17], [7.97, 6.49, 8.82], [3.84, 6.72, 1.91], [2.74, 10.26, 10.22], [9.33, 8.41, 9.05], [10.24, 4.67, 2.31], [7.69, 7.58, 4.83], [3.05, 0.4, 3.62], [7.83, 9.65, 6.34], [6.63, 5.06, 7.5], [10.84, 9.53, 10.49], [2.03, 8.29, 7.67], [0.72, 2.88, 6.58], [10.55, 9.2, 1.87], [2.92, 2.9, 5.04], [8.77, 8.68, 0.35], [4.67, 8.95, 9.11], [3.03, 3.91, 1.07], [1.84, 4.9, 10.31], [1.2, 5.56, 3.2], [7.28, 3.51, 5.9], [5.52, 8.24, 6.32], [1.6, 5.18, 5.56], [0.52, 3.39, 3.96], [4.59, 2.3, 2.59], [8.7, 0.28, 8.24], [4.22, 8.7, 0.66], [6.98, 8.67, 8.97], [6.35, 9.82, 4.27], [5.64, 4.07, 0.93], [8.1, 1.24, 5.91], [6.57, 4.93, 9.94], [0.21, 4.21, 8.8], [2.03, 9.3, 4.1], [10.45, 1.76, 8.66], [1.27, 10.63, 1.11], [1.45, 0.25, 5.35], [8.49, 8.42, 2.73], [0.89, 7.28, 4.78], [6.24, 2.74, 7.92], [3.38, 3.33, 7.3], [10.76, 0.09, 7.03], [9.88, 6.89, 1.42], [4.19, 4.66, 10.09]], "Si": [[4.04, 0.8, 2.43], [7.64, 0.15, 6.99], [1.45, 3.59, 5.31], [6.74, 8.76, 5.5], [3.47, 8.81, 10.19], [4.39, 3.75, 1.94], [0.66, 2.77, 8.19]]}}, "density": {"method": "The volume that VASP's r²SCAN+rVV10 gave after the learned potential's quench.", "known_error": "It was 4% from the measured density (root mean square) in 45 oxide glasses and dense films.", "g_per_cm3": 2.12}, "thermal_conductivity": {"method": "Calculated by the harmonic theory of Allen and Feldman, in r²SCAN+rVV10 without spin, by our plane-wave PAW DFT code. That relaxed the cell's atoms again at its volume, to 0.003 eV/Å, and found its force constants by perturbation theory, at 500 eV and Γ. They were interpolated to 4×4×4 wavevectors, with the long-ranged forces of the Born charges. A mode's diffusivity sums its couplings to the others by the heat flux, and we gave that sum's delta function a Gaussian's standard deviation of 1.9 meV, which is four spacings of the lower half of the modes. The modes have Bose–Einstein statistics, and the structure is frozen at every temperature. Anharmonicity, the long free paths of sound waves, any electrons' heat and a film's interfaces are left out.", "known_error": "It usually reads low, and it failed its check on films. For about 55 bulk oxide glasses at room temperature, it gave a median 0.8 of the measured value, and 0.65 to 1.1 for eight in ten. About a quarter of those were measured as diffusivities, which we multiplied by our own heat capacities. For 19 oxide and nitride films the median was 0.8 too, but that range was 0.5 to 1.6, and it predicted the changes between one laboratory's films no better than assuming none. In–Zn and In–Ga–Zn oxides read 0.45 to 0.75, and no oxide of Hf or Zr could be checked. Other temperatures are nearly unchecked, and the cold values can be much lower still, as Si₃N₄'s was at 100 K.", "cautions": ["Some of these results are doubtful; see the notes after them."], "at_300_k_w_per_m_k": 0.516, "along_x_y_and_z_at_300_k_w_per_m_k": [0.534, 0.587, 0.427], "by_temperature_w_per_m_k": {"100 K": 0.296, "150 K": 0.374, "200 K": 0.432, "250 K": 0.478, "300 K": 0.516, "400 K": 0.577, "500 K": 0.621, "600 K": 0.654}, "notes_on_the_results": {"cautions": ["In this cell, some interpolated modes away from Γ are imaginary, and are left out."]}}, "dielectric_response": {"method": "Perturbation theory in r²SCAN+rVV10 by our DFT code, on a shifted 2×2×2 mesh, with the ions' part from the harmonic modes at Γ. One soft mode can dominate that part in a cell.", "known_error": "These weren't themselves checked against measurements. In 356 oxide cells both constants were a median 2% above those of a method in VASP, whose static constant erred by about 25% against measured oxides. That one was 1.6 to 1.8 times too high for five of nine films with much La or Zr, and only 0.4 to 0.6 of the four highest measured constants, those of Nb₂O₅, SrTa₂O₆, LaLuO₃ and a bismuth borate.", "electronic_dielectric_constant": 2.2, "static_dielectric_constant": 5.03, "mean_born_charges_e": {"B": 2.14, "K": 1.19, "O": -1.52, "Si": 3.16}}, "run_times": ["r²SCAN+rVV10 relaxation, perturbation theory with a field and Allen–Feldman sums in our DFT code (99 atoms): 534 s on 16 vCPUs (AMD EPYC)."]}